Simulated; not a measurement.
{"formula": "TlGdSiSe4", "space_group": "P2_1", "property": "electric field gradients and quadrupole couplings", "method": {"name": "r²SCAN+rVV10", "program": "dft", "known_error": "In our tests on 74 crystals, none a known magnet or with a U, 83 quadrupole couplings lay typically 10% from the measured ones, but small ones can be far off, and in four salts with nearly degenerate d orbitals Fe's Mössbauer splittings were mostly 1.6 to 3 times too large."}, "notes": ["The gradients are for atoms at rest. Vzz is the tensor's principal value of largest size. A coupling is the size of eQVzz/h, for the isotope's tabulated quadrupole moment Q (Stone, IAEA, INDC(NDS)-0833, 2021). A site's number counts its element's sites in the structure's order.", "Spin–orbit coupling is left out, which can move the gradients at and beside Tl and Gd. In our tests it moved some heavy elements' by next to nothing, and Bi's in Bi₂Se₃ by over half.", "The gradient at Gd is less sure than the known error says: in our tests on three metals, Gd's was 0.4 to 1.6 times the measured one.", "We haven't compared a gradient at Tl with measurement, so the known error doesn't cover it.", "The gradients are those of the magnetic state, whose order, uneven filling of the orbitals or slight distortion can give a site a gradient or an asymmetry that the structure's symmetry forbids. Where it makes a site's atoms differ, the largest is given. An NQR line leaves out the hyperfine field of that order, which would split it.", "The remaining notes are on the crystal's structure and ground state.", "The gap in r²SCAN+rVV10 is typically 20 to 30% too narrow, by our tests.", "With spin–orbit coupling a gap in r²SCAN+rVV10 is usually too narrow, so it needn't be nearer the real one than the gap without.", "r²SCAN+rVV10 can choose the wrong magnetic order, or give one to a crystal that really has none."], "caution": "The crystal's structure or ground state is in some doubt; see the notes after the results.", "values": {"sites": {"Tl": {"Vzz_1e21_V_per_m2": 7.19, "asymmetry": 0.61}, "Gd": {"Vzz_1e21_V_per_m2": -6.91, "asymmetry": 0.78, "Vzz_axis": "at 42° to its shortest bond (to Se)", "isotope": "155Gd", "quadrupole_coupling_size_MHz": 212, "highest_NQR_line_MHz": 116}, "Si": {"Vzz_1e21_V_per_m2": -0.85, "asymmetry": 0.63}, "Se1": {"Vzz_1e21_V_per_m2": 21.3, "asymmetry": 0.1}, "Se2": {"Vzz_1e21_V_per_m2": 20.1, "asymmetry": 0.18}, "Se3": {"Vzz_1e21_V_per_m2": 25.5, "asymmetry": 0.22}, "Se4": {"Vzz_1e21_V_per_m2": 23.4, "asymmetry": 0.29}}}, "structure": {"cell": {"a": 6.65, "b": 6.907, "c": 8.778, "beta": 108.32}, "sites": [["Tl", "2a", 0.2524, 0, 0.065], ["Gd", "2a", 0.2334, 0.9959, 0.5537], ["Si", "2a", 0.2153, 0.4606, 0.3182], ["Se", "2a", 0.0125, 0.732, 0.2863], ["Se", "2a", 0.0325, 0.7215, 0.7305], ["Se", "2a", 0.4107, 0.4581, 0.1509], ["Se", "2a", 0.4215, 0.4078, 0.5758]], "relaxed_in": "r²SCAN+rVV10", "starting_structure": "a guess, made by putting other elements into another crystal's structure, and relaxing or resizing it with learned potentials"}, "ground_state": {"method": "r²SCAN+rVV10", "program": "dft", "energy_above_hull_meV_per_atom": 0, "magnetic_order": "antiferromagnetic", "kind_of_order_is_decided_in_this_method": false}, "notes_on_the_results": {"notes": ["The remaining notes are on the crystal's structure and ground state.", "The magnetic order is undecided, since the lowest states are too close to rank with confidence.", "The gap depends on the order: in r²SCAN+rVV10 and on the same k-points, another state, with a net moment of 7.0 μB per formula unit, has a gap that is 0.06 eV narrower."]}, "run_times": {"this_property": ["r²SCAN+rVV10 single point with electric field gradients (14 atoms, 96 k-points, spin-polarised): 2.5 min on 16 vCPUs (Intel Xeon)."]}}